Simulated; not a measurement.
{"formula": "NaAlSi3O8", "space_group": "Pc", "property": "Bader charges", "method": {"name": "r²SCAN, with Bader's analysis of the density", "program": "our DFT code", "known_error": "In our tests on over 100 crystals, our DFT code's and VASP's mean charges of an element differed by 0.01 e in the median, and by about 0.3 e at most, in perchlorates, where our DFT code's match a calculation with all the electrons."}, "notes": ["A Bader charge is not an oxidation state: in a salt it's usually smaller, and in an alloy it also counts how the atoms share the space.", "Our own script averages the atoms' charges, and gives any maximum of the density on a bond between two like atoms of a non-metal or metalloid to those atoms.", "The remaining notes are on the crystal's structure and ground state.", "The gap in r²SCAN is typically 20 to 30% too narrow, by our tests."], "values": {"mean_charges_e": {"Na": 0.91, "Al": 2.58, "Si": 3.35, "O": -1.69}, "mean_basin_volumes_Å3": {"Na": 9.5, "Al": 3.5, "Si": 2.8, "O": 18.6}}, "structure": {"cell": {"a": 8.218, "b": 4.804, "c": 11.738, "beta": 132.42}, "sites": [["Na", "2a", 0, 0.2153, 0], ["Al", "2a", 0.1312, 0.3662, 0.3358], ["Si", "2a", 0.458, 0.0915, 0.6537], ["Si", "2a", 0.5194, 0.4187, 0.339], ["Si", "2a", 0.8316, 0.1365, 0.652], ["O", "2a", 0.2232, 0.2145, 0.5064], ["O", "2a", 0.3449, 0.4869, 0.3527], ["O", "2a", 0.4086, 0.1997, 0.1966], ["O", "2a", 0.591, 0.3012, 0.8026], ["O", "2a", 0.6187, 0.0268, 0.6232], ["O", "2a", 0.749, 0.2871, 0.4948], ["O", "2a", 0.9639, 0.3528, 0.7937], ["O", "2a", 0.9796, 0.125, 0.1842]], "relaxed_in": "r²SCAN", "starting_structure": "a calculated one from the Alexandria database"}, "ground_state": {"method": "r²SCAN", "program": "our DFT code", "energy_above_hull_meV_per_atom": 0, "magnetic_order": "none"}, "run_times": {"this_property": ["Our DFT code, r²SCAN single point with Bader charges (26 atoms, 120 k-points): 24 s on 16 vCPUs (Intel Xeon)."]}}